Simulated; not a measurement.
{"formula": "Rb2PtAuO4", "space_group": "Amm2", "property": "relaxed structure and formation energy", "method": {"name": "r²SCAN", "program": "our DFT code", "known_error": "On oxides and halides in our tests, it missed measured formation enthalpies by 0.07 eV per atom and volumes by 1% on average. Its competing phases and elements may have used any of our builds. Put on one zero, their energies agreed within 0.13 meV per atom in nine of ten, but about one magnetic run in fifty ended in another state."}, "notes": ["A learned potential took the relaxation's first steps, and DFT finished it. No distortion of lower symmetry was looked for, except any that an order of spins or orbitals brings, so the crystal may be unstable against one.", "The values with spin–orbit coupling rest on a further run, with no atom moved and the spins started along c. All the others leave it out. In our tests on six compounds, our DFT code and VASP differed by 0.01 eV per atom on average in the coupling's effect on the formation energy.", "The hull is built from a list of measured and predicted phases of these elements, in the same method. Most of those were relaxed by a learned potential and then loosely by DFT, which in a few left the potential's cell as it was.", "In our tests the cohesive energies of 22 transition metals missed by 0.4 eV per atom on average, and a compound carries its elements' errors in proportion.", "A label such as Rb1 counts that element's sites, in the structure's order.", "The formation energy is relative to bcc Rb, fcc Pt, fcc Au and O₂ molecules.", "Our list of phases has no other structure of this formula, so none was compared.", "Its gap is called direct or indirect in the zone of the magnetic cell, which is 4 times as large as the crystal's primitive cell and folds its bands.", "The magnetic orders were compared without spin–orbit coupling, which is strong on Pt, and can change which is lowest.", "r²SCAN can choose the wrong magnetic order, or give one to a crystal that really has none."], "caution": "Some of these results are doubtful; see the notes after them.", "values": {"formation_energy_eV_per_atom": -0.94, "energy_above_hull_meV_per_atom": 59, "cohesive_energy_eV_per_atom": 3.69, "band_gap_eV": 0.49, "gap_is_direct": false, "least_direct_gap_eV": 0.54, "density_g_per_cm3": 5.97, "volume_Å3_per_atom": 21.78, "magnetic_order": "antiferromagnetic", "kind_of_order_is_decided_in_this_method": false, "net_moment_μB_per_formula_unit": 0.0, "formation_energy_with_spin_orbit_eV_per_atom": -0.96, "band_gap_with_spin_orbit_eV": 0.46, "dimensions_of_bonding": 3, "is_polar": true, "nearest_neighbours_Å": {"Au–O": 1.99, "Pt–O": 1.99, "Rb–O": 2.82}, "neighbours": {"Rb1": "6 O (2 at 2.82 and 4 at 3.01 Å)", "Rb2": "6 O (2 at 2.82 and 4 at 3.01 Å)", "Pt": "4 O at 1.99 Å [PtO₄ square, angles 81 to 101°]", "Au": "4 O (2 at 1.99 and 2 at 2.00 Å) [AuO₄ square, angles 81 to 101°]", "O1": "1 Pt at 1.99 Å, 1 Au at 2.00 Å (Pt–O–Au 99°) and 3 Rb (1 at 2.82 and 2 at 3.01 Å)", "O2": "1 Pt at 1.99 Å, 1 Au at 1.99 Å (Pt–O–Au 99°) and 3 Rb (1 at 2.82 and 2 at 3.01 Å)"}, "shortest_distances_of_other_pairs_Å": {"Pt–Au": 3.03, "Rb–Au": 3.4, "Rb–Pt": 3.4}, "lowest_mixture_of_other_formulas": [{"formula": "Rb3Pt2O6", "space_group": "R-3", "share_of_atoms": 0.688, "formation_energy_eV_per_atom": -1.129, "structure_is_by_analogy": true}, {"formula": "RbAuO2", "space_group": "Cmcm", "share_of_atoms": 0.25, "formation_energy_eV_per_atom": -0.89, "structure_is_from": "the Materials Project"}, {"formula": "Au", "share_of_atoms": 0.062}], "energy_above_that_mixture_meV_per_atom": 59}, "structure": {"cell": {"a": 6.051, "b": 4.756, "c": 12.113}, "sites": [["Rb", "2a", 0, 0, 0], ["Rb", "2b", 0.5, 0, 0.3953], ["Pt", "2a", 0, 0, 0.7002], ["Au", "2b", 0.5, 0, 0.6951], ["O", "4c", 0.2447, 0, 0.5906], ["O", "4c", 0.2543, 0, 0.8046]], "relaxed_in": "r²SCAN", "before_relaxation": {"source": "a calculated one from the Open Quantum Materials Database", "space_group": "Amm2", "cell": {"a": 6.114, "b": 4.683, "c": 11.948}, "sites": [["Rb", "2a", 0, 0, 0], ["Rb", "2b", 0.5, 0, 0.3948], ["Pt", "2a", 0, 0, 0.7002], ["Au", "2b", 0.5, 0, 0.6938], ["O", "4c", 0.2435, 0, 0.5876], ["O", "4c", 0.2545, 0, 0.8063]]}}, "notes_on_the_results": {"notes": ["Through its 4 O, Pt shares edges with 2 Au. Through its 4 O, Au shares edges with 2 Pt. That count leaves out Rb.", "The magnetic order is undecided, since the lowest states are too close to rank with confidence.", "The pattern of the opposed spins is in doubt, since the order that was lowest in rougher runs seems to lack a change of structure by which the ground state gained. The gap depends on the order: in r²SCAN and on the same k-points, another state, with a net moment of 1.0 μB per formula unit, has a gap that is 0.11 eV narrower.", "In its magnetic order, a distortion shifts atoms by up to 0.07 Å, which is averaged out in the structure that is given. Before that averaging, Pt has 4 O (2 at 1.94 and 2 at 2.04 Å).", "Spin–orbit coupling changes the gap by at most a third, and on average narrows the direct gaps by under a third of the least one, so the bands are taken not to be inverted by it. Its band edges weren't searched for again with spin–orbit coupling, so its gap with that may be too wide.", "Without a U, the gap in r²SCAN of a compound with moments on an open d shell can be several times too narrow."]}, "run_times": {"relaxation_and_ground_state": ["The learned potential PET-MAD, first guess at the structure, which DFT may not use (8 atoms): 9 s on 4 vCPUs (AMD EPYC).", "Our DFT code, r²SCAN single point, 7 runs: from 11 s (8 atoms, 160 k-points, light settings) to 38 s (16 atoms, 80 k-points, spin-polarised, light settings) on 4 vCPUs (Intel Xeon), summing to 2.8 min.", "Our DFT code, r²SCAN single point, 9 runs (spin-polarised): from 12 s (16 atoms, 96 k-points, light settings) to 39 s (32 atoms, 54 k-points) on 16 vCPUs (Intel Xeon), summing to 3.2 min.", "Our DFT code, r²SCAN relaxation, 3 runs (spin-polarised): from 22 s (8 atoms, 216 k-points, 6 steps) to 74 s (32 atoms, 54 k-points, 4 steps) on 16 vCPUs (Intel Xeon), summing to 2.7 min.", "Our DFT code, r²SCAN single point with band energies, 3 runs (32 atoms, spin-polarised): from 27 s (20 k-points, bands at 11 k-points) to 76 s (54 k-points, bands at 14 k-points) on 16 vCPUs (Intel Xeon), summing to 3.0 min.", "Our DFT code, r²SCAN+SOC single point with band energies (32 atoms, 20 k-points, bands at 11 k-points): 91 s on 16 vCPUs (Intel Xeon).", "Together these used 3.0 vCPU-hours."]}}